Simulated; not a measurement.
{"reaction": "BMe2(NiPr2) → BHMe2 + iPrN=CMe2", "what": "β-Hydride elimination from NiPr2 in (diisopropylamino)dimethylborane, in the gas", "ligands": {"Me": "methyl", "NiPr2": "diisopropylamido"}, "about": "Each species is calculated as one uncharged molecule in vacuum, in its lowest form found, whatever its form in a real solid, liquid or vapour. Molecules are chosen to fill series, and some have never been made.", "series": ["β-Hydride elimination from NiPr2 in MMe2(NiPr2), in the gas", "β-Hydride elimination from X in BMe2X, in the gas", "β-Hydride elimination from NiPr2 in B(NiPr2)Z2, in the gas"], "method": {"program": "The DFT code, in Gaussian basis sets, with all electrons and scalar relativity (X2C).", "structures": "Shapes, conformers and spins were searched with the learned potential OrbMol-v2. The lowest few of each spin were then relaxed in PBE0-D3(BJ), which also gave the harmonic vibrations. That used x2c-TZVPPall on C and H, and the energies' basis on other atoms.", "energies": "Single points on those structures, each with a search for lower electronic states, in x2c-TZVPPall (quadruple zeta from K on) with added diffuse functions, and with no counterpoise correction. Open shells are unrestricted, and so is a singlet where that lowers it. Each species has the spin that is lowest in ωB97M-V, which is the main method. ωB97M(2) is a double hybrid.", "CCSD(T)": "On restricted Hartree–Fock orbitals, in x2c-TZVPPall, plus MP2's change on going to x2c-QZVPPall with added diffuse functions. Hf to Hg instead have cc-pwCVTZ-PP and cc-pwCVQZ-PP, with core potentials. The valence is correlated, with any shells just under it, and the rest is frozen. It isn't extrapolated to a complete basis.", "thermal_terms": "An ideal gas at 1 bar, of rigid rotors with PBE0-D3(BJ)'s unscaled harmonic vibrations. The entropy of modes under about 100 cm⁻¹ is damped by Grimme's formula. Only one conformer counts, so entropies and free energies of floppy molecules are rough. All the methods share these terms, and the spin–orbit shift.", "charges_and_bond_orders": "Intrinsic charges and spin populations come from the DFT code's own form of intrinsic atomic orbitals, and bond orders are Wiberg–Mayer indices in similar orbitals.", "spin_orbit_coupling": "Only degenerate radicals' first-order lowering is counted, from their PBE0 orbitals, or for a free atom from the DFT code's built-in PBE atom."}, "check_against_measurements": "This kind of step is unchecked, as the check had no such case. On 16 measured enthalpies of reductive elimination (of H2, CH4, SiH4 or a halogen, mostly from groups 13 and 14), ωB97M-V is off by a mean of 11 kJ/mol (3.7%), and passes the marks that were set beforehand.", "check_of_the_search": "Of 139 random reactions that were searched again, with 2.5 times the effort and other random starts, 0 of 263 species and 2 of 32 saddles came out over 4 kJ/mol lower. The largest fall in a barrier was 41 kJ/mol (13%). The reaction enthalpies moved by a mean of 0.1 kJ/mol (0.04%). That leaves out 1 whose repeat hadn't ended.", "products_less_reactants": {"enthalpy_at_298_K_kJ_per_mol": {"ωB97M-V": 189.1, "PBE0-D3(BJ)": 193.1, "r²SCAN-D4": 182.2, "ωB97M(2)": 190.3, "CCSD(T)": 190.3}, "agreement": "The 5 values agree on its sign. They span 11 kJ/mol, or 6% of ωB97M-V's.", "its_parts_kJ_per_mol": {"ωB97M-V electronic energy": 209.8, "spin–orbit shift": 0.0, "PBE0-D3(BJ) zero-point energy": -25.6, "heating to 298 K": 4.9}, "PBE0-D3(BJ)_entropy_at_298_K_J_per_mol_K": 212, "ωB97M-V_Gibbs_energy_at_1_bar_kJ_per_mol": {"298 K": 126, "500 K": 84, "700 K": 42}, "D3(BJ)_dispersion's_part_of_PBE0's_value_kJ_per_mol": 22.2}, "barrier": {"path": "One step, in the reactant's spin, in which a hydrogen moves from the ligand's β carbon to the centre, through a four-membered ring. No other mechanism was searched, and one may be faster.", "search": "It's the lowest found in 24 tries with the learned potential OrbMol-v2, refined in PBE0-D3(BJ). It was followed downhill to both sides in PBE0-D3(BJ) too.", "check_against_measurements": "This reaction counts as unchecked, as the check had too few cases like it. A check on 9 measured activation energies (of β-hydride elimination from alkyls of B, Al and Ga, and of the decay of SiH4, Si2H6 and GeH4) missed its marks, as only 5 gave a saddle in PBE0. With ωB97M-V added for such saddles, 9 of the same cases give one, and ωB97M-V is off by a mean of 10 kJ/mol (6.3%), and most on Si2H6, whose saddle lies under its products. Its changes between like molecules are 83% off, and too few are clear for a verdict.", "from_the_separate_reactants_to_the_saddle_without_tunnelling": {"enthalpy_at_298_K_kJ_per_mol": {"ωB97M-V": 203.6, "PBE0-D3(BJ)": 201.7, "r²SCAN-D4": 191.7, "ωB97M(2)": 205.9, "CCSD(T)": 207.5}, "agreement": "The 5 values agree on its sign. They span 16 kJ/mol, or 8% of ωB97M-V's.", "its_parts_kJ_per_mol": {"ωB97M-V electronic energy": 218.5, "spin–orbit shift": 0.0, "PBE0-D3(BJ) zero-point energy": -14.3, "heating to 298 K": -0.6}, "PBE0-D3(BJ)_entropy_at_298_K_J_per_mol_K": 0, "ωB97M-V_Gibbs_energy_at_1_bar_kJ_per_mol": {"298 K": 204, "500 K": 202, "700 K": 201}, "D3(BJ)_dispersion's_part_of_PBE0's_value_kJ_per_mol": -1.8}, "saddle_in_PBE0-D3(BJ)": {"imaginary_wavenumber_cm⁻¹": 199, "breaking": [{"bond": "C–H", "length_Å": 2.011, "order": 0.06}, {"bond": "B–N", "length_Å": 1.781, "order": 0.55}], "forming": [{"bond": "B–H", "length_Å": 1.237, "order": 0.83}], "moving_hydrogen's_intrinsic_charge_e": 0.0, "centre's_intrinsic_charge_e": 0.06, "atoms_Å": "B 0.000 0.000 0.000; C 0.575 0.596 -1.364; H 0.817 -0.218 -2.055; H 1.484 1.190 -1.243; H -0.160 1.238 -1.860; C -1.315 -0.922 -0.042; H -1.068 -1.788 -0.666; H -2.195 -0.457 -0.492; H -1.612 -1.327 0.929; C -2.392 2.258 0.214; C -1.722 1.637 1.427; C -1.792 2.609 2.597; N -0.325 1.373 1.086; C 0.500 0.802 1.926; C 0.095 0.064 3.162; C 1.959 1.100 1.802; H -1.912 3.209 -0.026; H -2.316 1.614 -0.660; H -3.448 2.443 0.417; H -2.253 0.716 1.692; H -1.381 2.192 3.516; H -1.240 3.520 2.357; H -2.831 2.882 2.791; H 0.844 -0.674 0.603; H -0.962 -0.188 3.174; H 0.327 0.670 4.042; H 0.686 -0.849 3.239; H 2.180 1.904 2.514; H 2.198 1.454 0.804; H 2.576 0.240 2.060"}}, "rates": {"method": "Transition-state theory for this one path, with no tunnelling or recrossing. It's capped where the step or its reverse would outrun the collisions of hard spheres 5 Å across. It's the forward rate alone, in the high-pressure limit, so a small molecule at a reactor's pressure can be far slower, and a surface far faster. The rates aren't checked against measurements, and an error of 10 kJ/mol changes one 8-fold at 300 °C. The methods share their entropies, whose error can be tenfold too, and isn't in the spread.", "200 °C": {"log10_of_the_rate_per_s": {"ωB97M-V": -9.4, "PBE0-D3(BJ)": -9.2, "r²SCAN-D4": -8.1, "ωB97M(2)": -9.6, "CCSD(T)": -9.8}, "spread_across_methods_in_powers_of_ten": 1.7, "in_ωB97M-V": {"set_by": "the saddle", "ΔH_kJ_per_mol": 204, "log10_of_the_prefactor_of_exp(−ΔH/RT)_per_s": 13.1}}, "300 °C": {"log10_of_the_rate_per_s": {"ωB97M-V": -5.3, "PBE0-D3(BJ)": -5.2, "r²SCAN-D4": -4.3, "ωB97M(2)": -5.5, "CCSD(T)": -5.7}, "spread_across_methods_in_powers_of_ten": 1.4, "in_ωB97M-V": {"set_by": "the saddle", "ΔH_kJ_per_mol": 203, "log10_of_the_prefactor_of_exp(−ΔH/RT)_per_s": 13.2}}, "400 °C": {"log10_of_the_rate_per_s": {"ωB97M-V": -2.5, "PBE0-D3(BJ)": -2.3, "r²SCAN-D4": -1.6, "ωB97M(2)": -2.7, "CCSD(T)": -2.8}, "spread_across_methods_in_powers_of_ten": 1.2, "in_ωB97M-V": {"set_by": "the saddle", "ΔH_kJ_per_mol": 203, "log10_of_the_prefactor_of_exp(−ΔH/RT)_per_s": 13.3}}}, "species": [{"species": "BMe2(NiPr2)", "name": "(diisopropylamino)dimethylborane", "formula": "C8H20BN", "spin": "singlet", "starts_relaxed": {"by the learned potential": 32, "by DFT, until clearly higher": 1}, "in_PBE0-D3(BJ)": {"bonds_to_the_centre": [{"ligand": "Me", "count": 2, "distances_Å": {"B–C": 1.591}, "bond_order": 0.99, "relaxed_force_constant_N_per_m": 344, "ligand's_intrinsic_charge_e": -0.16}, {"ligand": "NiPr2", "count": 1, "distances_Å": {"B–N": 1.407}, "bond_order": 1.36, "relaxed_force_constant_N_per_m": 603, "ligand's_intrinsic_charge_e": 0.01}], "angles_degrees": {"C–B–C": [115], "C–B–N": [120, 125]}, "centre's_charge_e": {"intrinsic": 0.3, "Bader": 2.05}, "dipole_moment_D": 1.33, "highest_filled_level_eV": -6.82, "orbital_gap_eV": 6.6, "zero_point_energy_kJ_per_mol": 721.6, "entropy_at_298_K_J_per_mol_K": 464, "strongest_harmonic_infrared_bands_[cm⁻¹,km/mol]": [[1238, 91], [1333, 85], [1361, 137], [1520, 111], [3128, 103]], "atoms_Å": "B 0.000 0.000 0.000; C 1.245 -0.660 -0.738; H 1.369 -1.718 -0.482; H 2.190 -0.169 -0.485; H 1.137 -0.605 -1.823; C -1.116 0.582 -0.959; H -1.459 -0.220 -1.622; H -0.653 1.321 -1.624; H -1.995 1.043 -0.517; C -2.465 -0.122 2.015; C -1.148 0.621 2.195; C -1.281 2.125 1.996; N -0.055 0.038 1.405; C 1.027 -0.528 2.217; C 0.560 -1.701 3.069; C 1.740 0.528 3.052; H -2.849 -0.037 1.000; H -2.337 -1.182 2.237; H -3.220 0.280 2.696; H -0.870 0.483 3.242; H -0.332 2.621 2.204; H -1.576 2.380 0.980; H -2.034 2.530 2.677; H 1.758 -0.920 1.513; H 0.095 -2.468 2.447; H -0.162 -1.397 3.831; H 1.410 -2.150 3.588; H 1.087 0.964 3.812; H 2.108 1.336 2.418; H 2.592 0.084 3.571"}}, {"species": "BHMe2", "name": "dimethylborane", "formula": "C2H7B", "spin": "singlet", "starts_relaxed": {"by the learned potential": 16, "by DFT, until clearly higher": 1}, "in_PBE0-D3(BJ)": {"bonds_to_the_centre": [{"ligand": "H", "count": 1, "distances_Å": {"B–H": 1.204}, "bond_order": 0.96, "relaxed_force_constant_N_per_m": 354, "ligand's_intrinsic_charge_e": 0.0}, {"ligand": "Me", "count": 2, "distances_Å": {"B–C": 1.557}, "bond_order": 1.06, "relaxed_force_constant_N_per_m": 380, "ligand's_intrinsic_charge_e": -0.13}], "angles_degrees": {"C–B–C": [123], "C–B–H": [118]}, "centre's_charge_e": {"intrinsic": 0.25, "Bader": 1.98}, "dipole_moment_D": 0.44, "highest_filled_level_eV": -8.64, "orbital_gap_eV": 8.03, "zero_point_energy_kJ_per_mol": 221.5, "entropy_at_298_K_J_per_mol_K": 289, "strongest_harmonic_infrared_bands_[cm⁻¹,km/mol]": [[982, 35], [1219, 42], [1331, 179], [2558, 161], [3132, 37]], "atoms_Å": "B 0.000 0.000 0.000; H 0.677 -0.490 -0.867; C 0.039 -0.641 1.418; H 0.971 -0.278 1.878; H 0.131 -1.729 1.409; H -0.776 -0.343 2.082; C -0.872 1.241 -0.353; H -1.757 0.836 -0.868; H -1.240 1.805 0.506; H -0.407 1.918 -1.073"}}, {"species": "iPrN=CMe2", "name": "N-isopropyl-2-propanimine", "formula": "C6H13N", "smiles": "CC(C)=NC(C)C", "spin": "singlet"}], "run_times": ["search over shapes, conformers and spins, with the learned potential OrbMol-v2, 3 runs (10 to 30 atoms): 22 to 165 s each on 4 vCPUs (AMD EPYC).", "PBE0-D3(BJ) relaxations and vibrations, in the DFT code (30 atoms): 115 s on 16 vCPUs (AMD EPYC).", "single points in four functionals, with PBE0's charges and bond orders, in the DFT code, 2 runs (30 atoms): 106 to 144 s each on 16 vCPUs (AMD EPYC).", "PBE0-D3(BJ) relaxations and vibrations, in the DFT code (10 atoms): 12 s on 4 vCPUs (AMD EPYC).", "single points in four functionals, with PBE0's charges and bond orders, in the DFT code (10 atoms): 27 s on 4 vCPUs (AMD EPYC).", "PBE0-D3(BJ) relaxations and vibrations, in the DFT code (20 atoms): 37 s on 8 vCPUs (AMD EPYC).", "single points in four functionals, with PBE0's charges and bond orders, in the DFT code (20 atoms): 65 s on 8 vCPUs (AMD EPYC).", "CCSD(T) in a triple-zeta basis, and MP2 in a quadruple-zeta one, in the DFT code, 2 runs (30 atoms): 32 s each on one H200.", "CCSD(T) in a triple-zeta basis, and MP2 in a quadruple-zeta one, in the DFT code (10 atoms): 8 s on 8 vCPUs (AMD EPYC).", "CCSD(T) in a triple-zeta basis, and MP2 in a quadruple-zeta one, in the DFT code (20 atoms): 142 s on 16 vCPUs (AMD EPYC).", "search for the saddle point, with the learned potential OrbMol-v2 (30 atoms): 411 s on 4 vCPUs (AMD EPYC).", "PBE0-D3(BJ) saddle search and vibrations, in the DFT code (30 atoms): 477 s on 16 vCPUs (AMD EPYC)."]}